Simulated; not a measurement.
{"fragment": "CH3N(CH)CH3", "formula": "C3H7N", "face": "Co(0001)", "about": "Part of a network of reactions for the thermal atomic layer deposition of Co on itself. The slab was cut from the crystal at rev-vdW-DF2's lattice (a = 2.478, c = 4.003 Å), and is 6.0 Å thick, with its lowest 50% of atoms held. It's a magnet in rev-vdW-DF2, with up to 1.7 μB on an atom, and the learned potentials that proposed its structures take no spin. In rev-vdW-DF2's tests of this slab with Cl, CO and an adatom, a finer k-mesh than the energies' moved an energy of adsorption by up to 0.02 eV (1.2%), a wider cell (where the site was the same) by 0.01 eV (0.7%), and more held layers by 0.02 eV (0.9%), where the percentages are of those energies' mean size. r²SCAN+rVV10 makes the clean slab a stronger magnet than rev-vdW-DF2 does (1.80 μB an atom against 1.67), and can stand apart on it: counted from CH₄ and H₂, it puts a C atom 0.67 eV higher, against at most 0.13 on the pure metals without spin.", "method": "Plane-wave PAW DFT. rev-vdW-DF2 made the structures and vibrations, from starts that learned potentials proposed, and r²SCAN+rVV10, optB88-vdW and RPBE are single points on those structures. optB88-vdW is close kin to rev-vdW-DF2, so their agreement shows little, and RPBE has no dispersion, so it binds large fragments too weakly. A star marks what is adsorbed. Each fragment is alone in its cell on a clean face, where a film that grows is crowded and rough. Energies are electronic, with no zero-point energy unless they say so. The slab is Co64, with its lowest 32 atoms held, in a cell of 0.85 nm² by 22.5 Å, with a dipole correction. Its k-mesh is 2×2 shifted for structures and 3×3 shifted for energies, which are extrapolated from a Gaussian smearing of 0.2 eV. Each energy had a search for lower electronic states. rev-vdW-DF2's also tested for a magnet, and the other methods have spin only where it found one. Free molecules and solids were relaxed in rev-vdW-DF2 too, in cells and meshes of their own, and each method has one cutoff for them and the slab. Atoms count as bonded within 1.22 times the sum of their covalent radii plus 0.1 Å, and hollows of different stacking aren't told apart. Wavenumbers are with the slab held still, so by the reduced mass the stretch of a bond to one of its atoms is too low, by up to about half where that atom is much the lighter.", "search": "The learned potential PET-MAD relaxed 112 starts, which were made by docking it at random sites. It then tried 64 changes to the lowest. Another learned potential relaxed 144 more starts. DFT relaxed 3 of the proposed structures.", "known_errors": ["Against 9 binding energies of H, O and small molecules on Ru, Rh and Ir, derived from measurements, the mean absolute error was 0.33 eV (29% of the mean size) in rev-vdW-DF2, 0.49 (43%) in r²SCAN+rVV10, 0.33 (29%) in optB88-vdW and 0.29 (25%) in RPBE. In rev-vdW-DF2, all of them were too strong. RPBE's error is mostly that of NH₃ and two alkanes, which it binds too weakly or not at all. In rev-vdW-DF2, 7 differences between them of over 0.2 eV (0.61 on average) were 25% off, and 100% had the right sign. So rev-vdW-DF2 missed our pass mark (0.2 eV and 25%, with differences under 50% off and 85% right in sign). Trends between faces are barely tested. No measured case had a halogen, a precursor or a large ligand, or was on Mo or a compound.", "A random 75 early fragments were searched again, about three times as hard and from another seed. In rev-vdW-DF2 that found a state over 0.1 eV lower (3% of a mean formation energy) in 6 of them, by at most 0.8 eV. The larger ones among them had had about 50 to 65 starts on PET-MAD, where later ones have 112."], "first_starts_that_became_something_else_on_PET-MAD": {"CH3N(C)CH3* + H*": 43}, "formation_energy_eV": {"reaction": "3 CH4(g) + NH3(g) → CH3N(CH)CH3* + 4 H2(g)", "rev-vdW-DF2": 2.52, "r²SCAN+rVV10": 2.92, "optB88-vdW": 2.57, "RPBE": 4.27, "range": "1.75 eV, 57% of their mean size (0.40 eV without RPBE)", "signs": "agree"}, "in_rev-vdW-DF2": {"bonded": "C to 3 Co; H to 1 Co; N to 1 Co", "bonds_to_the_slab_Å": {"C1–Co(s)": [1.89, 1.99, 2.0], "H2–Co(s)": [1.79], "N3–Co(s)": [2.11]}, "own_bonds_Å": {"C1–H2": 1.17, "C1–N3": 1.42, "N3–C4": 1.47, "N3–C8": 1.47}, "bader_charge_e": -0.34, "bader_charges_e": {"C1": -0.11, "N3": -1.0, "C4": 0.3, "C8": 0.31}, "work_function_eV": {"clean": 5.21, "with_it": 3.94}, "d_band_centre_of_the_bonded_atoms_when_clean_eV": -1.39, "moment_of_the_cell_μB": {"clean": 106.89, "with_it": 105.34}, "largest_move_of_a_slab_atom_Å": 0.14, "wavenumbers_cm-1": "87 97 138 210 211 236 269 337 395 453 569 678 816 998 1022 1069 1118 1133 1233 1274 1374 1397 1410 1422 1430 1443 2266 2889 2907 2951 2990 3018 3025", "poses_and_their_eV_above_it_on_the_structures_mesh": [["C to 3 Co; H to 1 Co; N to 1 Co", 0.0], ["C to 3 Co; N to 1 Co", 0.05], ["C to 3 Co; N to 1 Co", 0.11]], "structure_Å": "C1 0.00 0.00 1.37; H2 0.87 -0.68 1.75; N3 -0.09 1.15 2.19; C4 1.06 1.47 3.06; H5 1.99 1.25 2.53; H6 1.00 0.88 3.99; H7 1.03 2.54 3.30; C8 -1.37 1.44 2.87; H9 -1.45 2.52 3.06; H10 -1.40 0.89 3.83; H11 -2.21 1.10 2.25; Co(s) -1.22 -0.64 0.08; Co(s) 0.06 1.58 0.13; Co(s) 1.34 -0.61 0.03"}, "run_times": ["a search for a fragment's poses with the learned potential PET-MAD (75 atoms): 727 s on 16 vCPUs (Intel Xeon).", "relaxations with a learned potential, and not DFT (75 atoms): 14 s on one shared H100.", "rev-vdW-DF2 relaxation of a slab, 4 runs (64 to 75 atoms): 82 to 238 s each on 16 vCPUs (Intel Xeon).", "rev-vdW-DF2 single point on a slab, with a search for lower electronic states, 3 runs (64 to 75 atoms): 138 to 331 s each on 16 vCPUs (Intel Xeon).", "r²SCAN+rVV10 single point on a slab, with a search for lower electronic states, 2 runs (64 to 75 atoms): 241 to 363 s each on 16 vCPUs (AMD EPYC).", "optB88-vdW single point on a slab, with a search for lower electronic states, 2 runs (64 to 75 atoms): 277 to 346 s each on 16 vCPUs (Intel Xeon).", "RPBE single point on a slab, with a search for lower electronic states, 2 runs (64 to 75 atoms): 124 to 209 s each on 16 vCPUs (AMD EPYC, Intel Xeon).", "rev-vdW-DF2 force constants of an adsorbate by finite differences in the DFT code, 2 runs (75 atoms): 575 to 1,875 s each on 16 vCPUs (Intel Xeon)."]}